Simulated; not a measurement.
{"formula": "AgInS2", "space_group": "Pna2_1", "property": "effective masses", "method": {"name": "r²SCAN without spin–orbit coupling or phonons, as the bare bands' conductivity masses, averaged over each edge's carriers at 300 K", "program": "The DFT code and BoltzTraP2 26.3.1", "known_error": "In our tests against HSE06 with spin–orbit coupling, r²SCAN's mean masses were 8% off for the electrons of 12 semiconductors and 13% off for the holes of nine, which were mostly too light."}, "notes": ["A carrier's mass is the harmonic mean over directions.", "The distance to the next band is the least at one k-point, among the states within 0.1 eV of the edge.", "Spin–orbit coupling on its heavy atoms can change the masses markedly.", "The remaining notes are on the crystal's structure and ground state.", "r²SCAN puts Cu's and Ag's filled d levels too high, so such a compound's gap is typically 0.6 to 1.1 eV too narrow, and can close."], "structure": {"cell": {"a": 7.049, "b": 8.299, "c": 6.743}, "sites": [["Ag", "4a", 0.0883, 0.1239, 0], ["In", "4a", 0.077, 0.6258, -0.0043], ["S", "4a", 0.0718, 0.6217, 0.3641], ["S", "4a", 0.0892, 0.1286, 0.3787]], "relaxed_in": "r²SCAN", "starting_structure": "a measured one from the Crystallography Open Database"}, "values": {"electron_mass_mₑ": 0.15, "electron_masses_by_direction_mₑ": {"along c": 0.14, "along a": 0.15, "along b": 0.16}, "electron_density_of_states_mass_mₑ": 0.14, "effective_density_of_conduction_states_at_300_K_per_cm3": 1.4e+18, "conduction_bottom_at": "Γ", "distance_to_the_next_conduction_band_eV": 1.34, "hole_mass_mₑ": 1.1, "hole_masses_by_direction_mₑ": {"along a": 0.63, "along b": 1.9, "along c": 1.9}, "hole_density_of_states_mass_mₑ": 1.4, "effective_density_of_valence_states_at_300_K_per_cm3": 4e+19, "valence_top_at": "Γ", "distance_to_the_next_valence_band_eV": 0.0}, "ground_state": {"method": "r²SCAN", "program": "dft", "energy_above_hull_meV_per_atom": 0, "magnetic_order": "none"}, "run_times": {"this_property": ["r²SCAN single point with band energies, 6 runs (16 atoms, 72 k-points): from 16 s (bands at 59 k-points) to 77 s (bands at 320 k-points) on 16 vCPUs, summing to 4.5 min.", "BoltzTraP2, band interpolation and Boltzmann transport (16 atoms, 5 bands, 339 irreducible k-points): 13 s on 4 vCPUs (AMD EPYC).", "Together these used 72 vCPU-minutes."]}}